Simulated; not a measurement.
{"formula": "Sr3Ga3SbSi2O14", "space_group": "P321", "property": "point defect", "of": {"defect": "O vacancy", "site": ["O", "6g", 0.094, 0.2223, 0.7711]}, "method": {"name": "r²SCAN supercell at one k-point, searched from several starting structures in PBEsol, corrected for its size, and set against HSE06's band edges", "program": "VASP 6.6.1, with our DFT code for the band edges and the permittivity, and pydefect 0.10.1 for the correction", "known_error": "Seven anion vacancies' levels were 0.6 eV from measured ones on average; formation energies were 0.5 eV off for Schottky and Frenkel pairs, nearly all in halides, and a like calculation of neutral oxygen vacancies was 0.8 eV off."}, "notes": ["The remaining notes are on the crystal's structure and ground state.", "The gap in r²SCAN is typically 20 to 30% too narrow, by our tests."], "caution": "Some of these results are doubtful; see the notes after them.", "values": {"host_band_gap_eV": 5.51, "stable_charges": [2, 0], "further_charges_may_be_stable": true, "transition_levels": [{"charges": "+2/0", "above_valence_band_eV": 2.6, "below_conduction_band_eV": 2.91}], "formation_energy_with_fermi_level_at_valence_band_top_eV": {"+2": -3.63, "+1": -0.82, "0": 1.57}, "formation_energy_with_fermi_level_in_mid_gap_eV": 1.57, "growth_for_these_energies": {"favours_the_defect": "most", "chemical_potentials_from_elements_at_0_K_eV": {"O": -2.7}, "in_equilibrium_with": ["elemental Sb", "solid Sr₂Ga₂SiO₇ (structure by analogy)", "solid SrGa₂Si₂O₈ from the Materials Project", "solid SrSiO₃ from the Materials Project"]}, "opposite_growth": {"chemical_potentials_from_elements_at_0_K_eV": {"O": -1.1}, "in_equilibrium_with": ["O₂ gas at 1000 K and 1 bar"], "adds_to_formation_energy_eV": 1.6}, "capture_of_a_carrier": {"charge_before": 1, "captures": "hole", "zero_phonon_line_eV": 2.8, "relaxation_energy_eV": 1.51, "mean_phonon_energy_meV": 49, "huang_rhys_factor": 30.9, "classical_barrier_to_nonradiative_capture_eV": 0.28, "emission_peak_if_radiative_eV": 1.3, "emission_width_at_300_K_eV": 0.74}}, "structure": {"cell": {"a": 8.286, "c": 5.091}, "sites": [["Sr", "3e", 0.4324, 0, 0], ["Ga", "3f", 0.7493, 0, 0.5], ["Sb", "1a", 0, 0, 0], ["Si", "2d", "1/3", "2/3", 0.4674], ["O", "2d", "1/3", "2/3", 0.7812], ["O", "6g", 0.094, 0.2223, 0.7711], ["O", "6g", 0.1681, 0.6952, 0.3348]], "relaxed_in": "r²SCAN", "starting_structure": "a calculated one from the Materials Cloud three-dimensional crystals database, as copied in the data set Massive Atomic Diversity"}, "ground_state": {"method": "r²SCAN", "program": "our DFT code", "energy_above_hull_meV_per_atom": 0, "magnetic_order": "none"}, "notes_on_the_results": {"notes": ["From another starting structure this defect rearranged the whole cell, so a lower form exists, its energies are upper limits, and its levels may be wrong.", "Charges from +2 to −2 were calculated, in a supercell of 69 atoms whose images lie 9.7 Å apart. There, at one mean-value k-point, away from Γ, VASP relaxed 15 defect structures with PBEsol, and then, with r²SCAN, the best at each charge that the defect held. A relaxation stops, often at its first step in the second functional, once it is predicted to gain under 4 meV more in the first or 8 meV in the second, and that gain is counted. One that runs out of steps may have up to 50 meV left. The size correction (after Kumagai and Oba) uses a static permittivity of 10.7 to 16.2 by axis. Of two sites it is on the one that is lowest at a charge of +2, by 0.60 eV in PBEsol. Its other charges were started only there, and on another site its levels may differ.", "Aligned by the mean electrostatic potential, HSE06's valence-band top lies 0.83 eV below r²SCAN's, and its conduction-band bottom 0.33 eV above r²SCAN's, whose gap is 4.35 eV with the supercell's settings. These values leave out spin–orbit coupling, which hardly changes the ground state's gap. Unless it is said below, a deep level stays put while those edges move, so its depth changes by that edge's shift.", "The level (+2/0) takes more than one electron at once (negative U), and there the charge +1 lies 0.20 eV higher.", "At a charge of +2, its nearest Ga (at first 1.83 Å away) moves about 0.2 Å outwards, and its nearest Sb (at first 1.98 Å away) moves about 0.25 Å outwards. At a charge of 0, its nearest Ga (at first 1.83 Å away) moves about 0.2 Å inwards, and its nearest Sb (at first 1.98 Å away) moves about 0.2 Å inwards. At a charge of −2, its nearest Ga (at first 1.83 Å away) moves about 0.25 Å inwards, and its nearest Sb (at first 1.98 Å away) moves by under 0.05 Å on average.", "At a charge of +1 the defect can capture a hole from the valence-band top, which frees 2.80 eV. The atoms then move, by 4.8 amu^½ Å in mass-weighted distance, and give 1.51 eV to phonons, so the emission peaks at 1.30 eV. Of that relaxation, 0.42 eV is the correction for the cell's size, mostly for the ions' polarisation beyond it. The motion and its forces are only those within the cell. By the forces that set off that motion, the phonons' mean energy is 49 meV, and so the Huang–Rhys factor is 31. That makes the band 0.64 eV wide at half its height in the cold, and 0.74 eV at 300 K. The two states' parabolas cross 0.28 eV up, which is the classical barrier to capture without light. Any error in HSE06's gap passes into these energies. This capture is at the level (+2/+1), 2.80 eV above the valence-band top and 2.71 eV below the conduction-band bottom. That isn't among the levels above, since the state at a charge of +1 misses being stable by 0.20 eV where it comes nearest. In that state, with one unpaired electron and 77% of the atoms' spin on one Sb and four O, its nearest Ga (at first 1.83 Å away) moves about 0.1 Å outwards, and its nearest Sb (at first 1.98 Å away) moves about 0.05 Å inwards. Stiff modes rule the phonons' mean energy, so the Huang–Rhys factor is a lower bound. The hole is taken from its band's edge, though by this method it first traps itself in this crystal, by 1.07 eV, which would lower the zero-phonon line by as much. In our tests in GaN, this method's emission peaks were 0.15 to 0.9 eV too low.", "It didn't settle on every site, so a lower one may have been missed.", "At a charge of −2, but for the move of the conduction-band bottom to HSE06's, electrons are bound hardly more deeply than in the perfect crystal, if at all, and may lie on the host. So that charge isn't counted. Whether a charge more negative than 0 is stable isn't known, since that turns on an energy that this method can't give.", "These numbers aren't settled, and are only for information. With the Fermi level at the valence-band top, the formation energy came out at 6.61 eV at a charge of −1 and 11.43 eV at −2. Counted from the valence-band top, the runs put the level (0/−2) at 4.93 eV.", "O₂ is taken as no richer than at 1000 K and 1 bar, and all else is at 0 K. With the Fermi level less than 1.81 eV above the valence-band top its energy is below zero, so it would form until it had pushed the Fermi level back.", "HSE06 often makes so wide a gap too narrow, by a few tenths of an eV or, in the widest, by over 2 eV, so levels may lie further from one edge or both than is given, and one just inside the true gap may be missed. The edges' error also passes into the formation energies of charged states, and of those with a shallow or localised carrier."]}, "run_times": {"this_property": ["Our DFT code, r²SCAN single point (23 atoms, 36 k-points): 17 s on 4 vCPUs (AMD EPYC).", "Our DFT code, HSE06 single point with band energies (23 atoms, 36 k-points, bands at 2 k-points): 90 s on 16 vCPUs (AMD EPYC).", "Our DFT code, r²SCAN single point with band energies (23 atoms, 72 k-points, bands at 4 k-points): 17 s on 4 vCPUs (AMD EPYC).", "Our DFT code, r²SCAN DFPT Γ-point phonons, permittivity and Born charges with their ground state (23 atoms, 36 k-points, further k-points of its own for the field's response): 61 s on 16 vCPUs (AMD EPYC).", "pydefect, finite-size charge corrections, 18 runs: 2 to 4 s each on 4 vCPUs, summing to 47 s.", "Its runs, timed or not, include those on the perfect crystal, and any on an element, but not those behind its hull of competing phases."]}}